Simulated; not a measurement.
{"formula": "Ba3Sc2TaO9", "space_group": "P-3m1", "property": "plasma frequency and Fermi velocity", "method": {"name": "r²SCAN", "program": "The DFT code and BoltzTraP2 26.3.1", "known_error": "In our tests on 28 metals, its plasma frequencies missed the measured ones by 13% in the median and were mostly too high, most of all in the magnets Fe and FeSn, at 1.7 and 2.6 times the measured."}, "notes": ["BoltzTraP2 interpolated the bands from 306 irreducible k-points. The sums over the Fermi surface are at 300 K, without spin–orbit coupling. The plasma frequency is Drude's, unscreened. All electrons are taken to have one mean free path λ, which isn't calculated. Correlations that make electrons heavier are left out.", "These are the figures of the magnetic order that is given, and can change much with that order.", "The remaining notes are on the crystal's structure and ground state.", "r²SCAN can give a metal moments that are too large, or that the real one lacks, and can choose the wrong order."], "caution": "The crystal's structure or ground state is in some doubt; see the notes after the results.", "structure": {"cell": {"a": 5.843, "c": 7.201}, "sites": [["Ba", "1a", 0, 0, 0], ["Ba", "2d", "1/3", "2/3", 0.3292], ["Sc", "2d", "1/3", "2/3", 0.8308], ["Ta", "1b", 0, 0, 0.5], ["O", "3e", 0.5, 0, 0], ["O", "6i", 0.1612, 0.8388, 0.6593]], "relaxed_in": "r²SCAN", "starting_structure": "a calculated one from the Alexandria database"}, "values": {"plasma_frequency_eV": 1.28, "rms_fermi_velocity_1e5_m_per_s": 1.76, "resistivity_times_mean_free_path_1e-16_ohm_m2": 55.8, "lowest_plasma_frequency_eV": 0.67, "highest_plasma_frequency_eV": 1.49, "resistivity_times_mean_free_path_along_best_axis_1e-16_ohm_m2": 41.2, "resistivity_times_mean_free_path_along_worst_axis_1e-16_ohm_m2": 193, "spin_polarisation_of_current_percent": -100}, "ground_state": {"method": "r²SCAN", "program": "dft", "energy_above_hull_meV_per_atom": 31, "magnetic_order": "ferromagnetic", "kind_of_order_is_decided_in_this_method": false}, "notes_on_the_results": {"notes": ["The plasma frequency is 1.49 eV in the ab plane and 0.67 along c, with a root mean square of 1.28.", "The resistivity times λ is 41.2 × 10⁻¹⁶ Ω m² in the ab plane and 193 along c, with a harmonic mean of 55.8.", "The mean plasma frequency is 0.02 eV for the majority spin and 1.28 eV for the minority spin, which add in squares. In these sums the two spins have 0.00 and 0.29 states per eV and atom. With one relaxation time, the current's spin polarisation is 100%, in favour of the minority spin.", "The remaining notes are on the crystal's structure and ground state.", "The magnetic order is undecided, since the lowest states are too close to rank with confidence.", "The ground state's Fermi level lies about 0.2 eV below a gap of about 3.7 eV, with 1 hole between them for every 15 atoms. The crystal's carriers and moments are those of holes in its anions' p bands. A functional without exact exchange spreads such holes too far, and so can a hybrid on the same symmetric structure. A real crystal would probably trap them, on single anions or in bonds between two, and not be a magnetic metal."]}, "run_times": {"this_property": ["r²SCAN single point with band energies, 5 runs (15 atoms, 486 k-points, spin-polarised): from 18 s (bands at 55 k-points) to 48 s (bands at 320 k-points) on 16 vCPUs (AMD EPYC), summing to 2.4 min.", "BoltzTraP2, band interpolation and Boltzmann transport, 3 runs (15 atoms, 16 bands): from 4 s (306 irreducible k-points) to 5 s (101 irreducible k-points) on 4 vCPUs (AMD EPYC), summing to 14 s.", "Together these used 40 vCPU-minutes."]}}